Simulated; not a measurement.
{"formula": "MgAl2O4", "space_group": "Pnma", "property": "point defect", "of": {"defect": "Mg vacancy"}, "method": {"name": "HSE06 supercell at one k-point, with the atoms held where r²SCAN left them after a search in PBEsol, and corrected for its size", "program": "VASP 6.6.1, with our DFT code for the band gap and the permittivities, and pydefect 0.10.1 for the correction", "known_error": "This sort of defect wasn't checked systematically, but donors' levels deeper than 0.1 eV were 0.3 eV from measured ones on average, and anion vacancies' 0.5 eV; it binds localised holes less deeply than our study in r²SCAN, by up to 2 eV in the widest gaps."}, "notes": ["Charges from +2 to −2 were calculated, in a supercell of 112 atoms whose images lie 10.3 Å apart. There, at one mean-value k-point, away from Γ, VASP relaxed 40 defect structures with PBEsol, and then, with r²SCAN, the best at each charge that the defect held. A relaxation stops, often at its first step in the second functional, once it is predicted to gain under 4 meV more in the first or 8 meV in the second, and that gain is counted. One that runs out of steps may have up to 50 meV left. The size correction (after Kumagai and Oba) uses a static permittivity of 12 to 20 by axis.", "At a charge of 0 or above, the vacancy's holes can bond the anions around it in many ways. So further starting structures brought those anions together, or moved one towards the empty site. The most promising new structures, if any, were also relaxed in r²SCAN, and count where it finds them clearly lower. A still lower one isn't ruled out.", "The remaining notes are on the crystal's structure and ground state.", "The measured crystal that matches it was made under high pressure, and may be only metastable at normal pressure.", "A real form can lie above another if it is made at high pressure or temperature. DFT can also misrank two forms, as r²SCAN puts rutile above anatase, and hcp Co above bcc.", "The gap in r²SCAN is typically 20 to 30% too narrow, by our tests."], "caution": "Some of these results are doubtful; see the notes after them.", "values": {"host_band_gap_eV": 7.13, "stable_charges": [2, 0, -2], "further_charges_may_be_stable": true, "transition_levels": [{"charges": "+2/0", "above_valence_band_eV": 0.85, "below_conduction_band_eV": 6.28}, {"charges": "0/-2", "above_valence_band_eV": 1.32, "below_conduction_band_eV": 5.81}]}, "structure": {"cell": {"a": 8.661, "b": 2.784, "c": 9.932}, "sites": [["Mg", "4c", 0.2451, 0.25, 0.1524], ["Al", "4c", 0.0585, 0.25, 0.3834], ["Al", "4c", 0.0868, 0.25, 0.8967], ["O", "4c", 0.0883, 0.25, 0.5706], ["O", "4c", 0.2992, 0.25, 0.8315], ["O", "4c", 0.3799, 0.25, 0.5292], ["O", "4c", 0.4638, 0.25, 0.2838]], "relaxed_in": "r²SCAN", "starting_structure": "a measured one from the Crystallography Open Database"}, "ground_state": {"method": "r²SCAN", "program": "our DFT code", "energy_above_hull_meV_per_atom": 90, "magnetic_order": "none"}, "notes_on_the_results": {"notes": ["VASP then ran HSE06 on four of the defect's structures and on the perfect cell, with the atoms held. Those are the states that were stable in r²SCAN or might become so, and the hybrid hasn't tested any other charge. The valence-band top is the perfect cell's highest level, moved by r²SCAN's step from its k-point to the true top, and the gap of 7.1 eV is HSE06's by our DFT code.", "As the Fermi level rises through the gap, the defect's charge goes from +2 to 0, then −2. (+2/0) lies 0.85 eV above the valence-band top and 6.28 eV below the conduction-band bottom. It takes more than one electron at once, and there the charge +1 lies at most 0.85 eV higher (which is what a free hole adds to the charge of 0), so the size of any negative U isn't known. (0/−2) lies 1.32 eV above the valence-band top and 5.81 eV below the conduction-band bottom. It takes more than one electron at once (negative U), and there the charge −1 lies 0.35 eV higher.", "Counting from the valence-band top, the study from r²SCAN's energies, in the same gap, has (+2/0) at 0.85 eV; (0/−1) unsettled at 0.87 eV; (−1/−2) at 1.79 eV. That study's energy at a charge of −1 isn't plain r²SCAN's, whose self-interaction tends to spread a carrier. The trapped hole's energy is taken from its orbital, as calculated in the same structure without that carrier.", "At a charge of −2, its 8 nearest O (at first 2.15 to 2.52 Å away) move about 0.1 Å outwards. At a charge of 0, its 8 nearest O (at first 2.15 to 2.52 Å away) move by up to 0.1 Å outwards and 0.2 Å inwards, and two O have formed a bond of 1.52 Å. At a charge of +2, its 8 nearest O (at first 2.15 to 2.52 Å away) move by up to 0.1 Å outwards and 0.3 Å inwards, and 4 atoms have between them formed 2 O–O bonds of 1.50 Å.", "At a charge of 0, HSE06 leaves a force of 1.2 eV/Å, net of any in the perfect cell, on an atom, so that state might gain up to some tenths of an eV by relaxing. With self-interaction taken out, the study in r²SCAN traps a hole 1.79 eV from the valence-band top, at a charge of −1. Methods can differ by half an eV or more on such a carrier, even on one structure.", "In the study in r²SCAN, the last hole at a charge of +2 is bound hardly more deeply, if at all, than one that traps itself in the perfect crystal, which gains 1.00 eV with its self-interaction avoided. So it may belong or pass to the host, and that charge may not be stable. HSE06 often makes so wide a gap too narrow, by a few tenths of an eV or, in the widest, by over 2 eV, so levels may lie further from one edge or both than is given, and one just inside the true gap may be missed.", "The remaining notes are on the crystal's structure and ground state.", "The crystal lies 90 meV per atom above another structure of this formula, a measured one (COD 9005807) in space group Fd-3m."]}, "run_times": {"this_property": ["Our DFT code, r²SCAN single point (28 atoms, 40 k-points): 9 s on 4 vCPUs (AMD EPYC).", "Our DFT code, HSE06 single point (28 atoms, 24 k-points): 32 s on 16 vCPUs (AMD EPYC).", "Our DFT code, r²SCAN single point with band energies (28 atoms, 108 k-points, bands at 4 k-points): 39 s on 4 vCPUs (Intel Xeon).", "Our DFT code, r²SCAN DFPT Γ-point phonons, permittivity and Born charges with their ground state (28 atoms, 40 k-points, further k-points of its own for the field's response): 45 s on 16 vCPUs (AMD EPYC).", "pydefect, finite-size charge corrections, 36 runs: 2 to 5 s each on 4 vCPUs, summing to 93 s.", "Its runs, timed or not, include those on the perfect crystal, and the semilocal search for the defect's structures."]}}